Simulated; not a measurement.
{"property": "capture of carriers at a defect's level", "host": "monoclinic HfO₂", "formula": "HfO2", "space_group": "P2_1/c", "defect": "Ba on a site of Hf next to F on a site of O", "symbol": "Ba_Hf–F_O", "level": "(+1/0)", "lies_on": "site 2 of O's 2 kinds (3 Hf at a mean 2.08 Å in the crystal)", "series": ["Capture at the levels of Ba_Hf–F_O in monoclinic HfO₂", "Capture at the (+1/0) level of Ba_Hf in monoclinic HfO₂, alone and with a neighbouring defect", "Capture at the (+1/0) level of F_O in monoclinic HfO₂, alone and with a neighbouring defect"], "method": "Every value is calculated by DFT, and not measured, in our plane-wave PAW DFT code. Each is under its method's name: the screened hybrid HSE06; DD-r²SCAN, which is r²SCAN with a share of 1/ε∞ = 0.22 of unscreened exact exchange; the middle-range hybrid HISS; or plain r²SCAN, whose gap is too narrow. The cell has 144 sites, on r²SCAN's lattice, with one mean-value k-point and smooth cutoffs centred on 510 eV (HSE06 and HISS) and 570 eV (DD-r²SCAN and r²SCAN). Each charge's start came from a search of many sites, shapes and spins in r²SCAN and HSE06, on an earlier build. HSE06 relaxed those starts. To find two states that a downhill path joins, one charge's structure is then given the other charge and relaxed. Each method relaxed both states at those spins, and followed each along the line through the minima, with closed shells kept unpolarised. Lower electronic states were searched for at both minima's structures, and not at the other points. The points take a looser SCF tolerance than the default, which moved a test's energy by under 0.2 meV. Where the carrier leaves its orbital on the defect, the difference of the two curves is extended as a straight line. Levels have Kumagai and Oba's correction (Phys. Rev. B 89, 195205), and count from that method's own band edges. The ions beyond the cell are added, as a second vibration that a point charge displaces, to the relaxation energies, Huang–Rhys factors, light, barriers and cross-sections. Cross-sections follow Alkauskas, Yan and Van de Walle (Phys. Rev. B 90, 075202), on each method's anharmonic curves. All take HSE06's electron–phonon coupling with the bands within 26 meV of the edge, uncorrected for the cell's charge, and a point charge's Sommerfeld factor at HSE06's harmonic mean mass. That analysis is by our own code. There is no spin–orbit coupling, dispersion term, vibrational entropy or narrowing of the gap by vibrations.", "lab_check": {"result": "This kind missed most of the marks that were set before it was compared with measurements. Only its levels passed. The figures are HSE06's, mostly for Si, Ge and GaN, and no gate oxide or silicon nitride was checked.", "levels": "Passed in HSE06 and DD-r²SCAN, and missed in the other two. 55 of 57 were found, and missed by 0.13 eV on average (10% of the gap), and by up to 0.67. DD-r²SCAN's missed by 0.13, HISS's by 0.18 and r²SCAN's by 0.28. Differences within a host missed by 0.14 eV, which is 90% of their mean size, though those over 0.2 eV had the right sign in 93% of pairs. The only three in oxides (Ga₂O₃ and ZnO) were all about 0.4 eV too shallow (34 to 71% of their depth). HSE06's gaps of GaN and AlN are 8% too narrow, and the other hybrids' 5 to 16% too wide. Oxides' gaps may be further off.", "relaxation_energies": "Missed. 20 were too large by 0.17 eV on average (53% of the measured mean), as an offset and not a factor, and the other hybrids' were larger still. In GaN about 0.07 eV of that comes from how the measured ones are defined. Changes within a host were good to 28%, and those over 0.1 eV had the right sign in 96% of pairs. Ten phonon energies were 37% too low, largely as they leave out the ions beyond the cell.", "light": "Missed. All 16 energies were too low, by 0.45 eV on average (17%; DD-r²SCAN's missed by 12% and HISS's by 11%) and by up to 1.3 in ZnO, though changes over 0.2 eV within a host all had the right sign. Ten widths in GaN were within 11% on average, but their order was unreliable.", "cross_sections": "Missed badly. 30 of 44 got a value. The 16 that release under three times their relaxation energy were off by a median factor of 10, and by up to 10⁵. The other 14 were off by a median factor of about 6,000, and by up to 10¹⁰ or more, nearly all too low, as were all 7 at attractive centres.", "barriers": "Missed. The cross-sections' own had a value for only 11, which missed by 0.02 eV on average, or as much as their size. Of the 16 classical barriers on the curves, 8 were under 0.1 eV, and the rest were 0.12 to 2.3 eV. So a high barrier or a small cross-section here doesn't show that the real capture is slow."}, "known_error": "A random sample, of 69 levels of 25 defects, was repeated in HSE06 in a cell about twice as large, at one k-point. In gaps over 2 eV the levels moved by 0.3% of the gap on average, the relaxation energies by 1.5% of their mean and the barriers by 5% of theirs. In narrower gaps those were 1.3%, 7% and 27%, the last mostly in a few cases. Cross-sections typically moved under twofold, but at worst by over 10⁵ (in Ge). By the later, fuller set of those repeats, about one in nine distances between the minima, and one in seven Huang–Rhys factors, moved by 10% or more. Searching 26 crossings in all coordinates changed their barriers by about 20% of their mean, and lowered 5 by over 0.1 eV. In a small cell, VASP's HSE06 repeated 172 sums of the two relaxation energies to 0.3% of their mean in the wider gaps, and to 0.5% in the narrower. In one more it ended in another electronic state, and was 55% higher. A barrier that rests on an extended curve is rough. Searching 61 defects again, with three times the random moves, found a lower state at 7 of their 183 stable charges (4%).", "definitions": "Q is the mass-weighted distance along the straight line from the higher charge's minimum (x = 0) to the lower's (x = 1). A charge's relaxation energy is its energy at the other's structure above its own minimum. Its phonon energy is from the cell's curvature along Q about that minimum, and its Huang–Rhys factor counts the phonons in its relaxation. A barrier on the curves is the least classical energy at which the two states meet, with the carrier at its band's edge. Tunnelling or a crossing off the line can make a real activation energy far lower, and a repulsive centre's field adds to it. Marcus's is (released − λ)²/4λ, for the mean relaxation energy λ, where the two are within twofold. A capture is inverted if it releases more than the final charge's relaxation energy. Light's energies are vertical ones, between the level and that band's edge. They're given where they lie in the gap and both charges keep the carrier on the defect, and don't show that it glows. A width is at half height, for a Gaussian. It takes one vibration along the line for all those in the cell, and so is narrower than they would give wherever soft and stiff ones both take part. A cross-section is for direct capture by many phonons alone, into one final structure, and is the coefficient over √(3kT/m), with the density-of-states mass. It leaves out capture through excited or hydrogen-like states, other vibrations, Auger capture and light, so a real one can be far larger. The carrier is taken to be in its band, though many oxides trap holes by themselves. A host's atom between the sites, with an empty site beside it, has sometimes just swung aside by about 1 Å, with its bonds whole. A small v is a vacancy.", "notes_with_values_in_HSE06_unless_they_name_another_method": ["In this host HSE06 traps a hole with no defect, about 0.11 eV from its band's edge. So a defect binds one only by as much as its level is deeper than that.", "Some of these results are doubtful; see the notes after them."], "band_gap_eV": {"HSE06": 5.72, "DD-r²SCAN": 6.58, "HISS": 6.58, "r²SCAN": 4.59}, "level_above_valence_band_eV": {"HSE06": 1.44, "DD-r²SCAN": 1.76, "HISS": 2.04, "r²SCAN": 0.5}, "distance_between_the_minima_u½Å": {"HSE06": 4.88, "DD-r²SCAN": 4.6, "HISS": 4.68, "r²SCAN": 5.01}, "longest_move_of_an_atom_Å": {"HSE06": 0.47, "DD-r²SCAN": 0.44, "HISS": 0.46, "r²SCAN": 0.47}, "part_of_each_relaxation_energy_from_ions_beyond_the_cell_eV": 0.28, "states": [{"charge": 1, "net_spin_μB": 0, "structure_in_HSE06": "One O lies between the sites, with 1 O at 1.44 Å, 3 Hf at 2.08 to 2.81 Å and 1 Ba at 2.68 Å. One Ba lies 0.58 Å from a 7-fold site of Hf, with 8 O at 2.37 to 3.33 Å and 1 F at 2.39 Å. One F lies 0.32 Å from a 3-fold site of O, with 2 Hf at 2.07 to 2.21 Å, 1 Ba at 2.39 Å and 3 O at 2.41 to 2.62 Å. A 3-fold site of O is empty, 1.18 Å from the O, 1.52 Å from the Ba and 3.10 Å from the F.", "relaxation_energy_eV": {"HSE06": 2.2, "DD-r²SCAN": 2.34, "HISS": 2.8, "r²SCAN": 1.25}, "phonon_energy_meV": {"HSE06": 45, "DD-r²SCAN": 48, "HISS": 50, "r²SCAN": 39}, "Huang_Rhys_factor": {"HSE06": 47.0, "DD-r²SCAN": 46.0, "HISS": 54.0, "r²SCAN": 28.0}}, {"charge": 0, "net_spin_μB": 1, "structure_in_HSE06": "One Ba lies 0.39 Å from a 7-fold site of Hf, with 7 O at 2.37 to 3.26 Å and 1 F at 2.39 Å. One F lies 0.32 Å from a 3-fold site of O, with 2 Hf at 2.06 to 2.20 Å, 1 Ba at 2.39 Å and 3 O at 2.40 to 2.67 Å. Those two atoms are 2.39 Å apart. Of the host's other atoms, these have drawn together: O–Hf from 3.57 to 2.89 Å.", "relaxation_energy_eV": {"HSE06": 4.04, "DD-r²SCAN": 4.17, "HISS": 4.43, "r²SCAN": 3.7}, "phonon_energy_meV": {"HSE06": 29, "DD-r²SCAN": 31, "HISS": 32, "r²SCAN": 26}, "Huang_Rhys_factor": {"HSE06": 130.0, "DD-r²SCAN": 130.0, "HISS": 130.0, "r²SCAN": 130.0}}], "electron_capture": {"reaction": "Ba_Hf–F_O(+1) + e⁻ → Ba_Hf–F_O(0)", "centre": "attractive", "energy_released_eV": {"HSE06": 4.28, "DD-r²SCAN": 4.82, "HISS": 4.53, "r²SCAN": 4.09}, "barrier_rests_on_an_extended_curve_in": "HSE06, DD-r²SCAN, HISS and r²SCAN", "barrier_on_the_curves_eV": {"HSE06": 0.01, "DD-r²SCAN": 0.04, "HISS": "0.0 to 0.1, by where the extension begins", "r²SCAN": 0.01}, "Marcus's_barrier_eV": {"HSE06": 0.11, "DD-r²SCAN": 0.19, "HISS": 0.06}, "emitted_light_eV": {"HSE06": 0.24, "DD-r²SCAN": 0.65, "HISS": 0.1, "r²SCAN": 0.38}, "no_cross_section": "No usable electron–phonon coupling was obtained."}, "hole_capture": {"reaction": "Ba_Hf–F_O(0) + h⁺ → Ba_Hf–F_O(+1)", "centre": "neutral", "energy_released_eV": {"HSE06": 1.44, "DD-r²SCAN": 1.76, "HISS": 2.04, "r²SCAN": 0.5}, "Marcus's_barrier_eV": {"HSE06": 0.23, "DD-r²SCAN": 0.17, "HISS": 0.17}, "absorbed_light_that_frees_the_carrier_eV": {"HSE06": 5.48, "DD-r²SCAN": 5.93, "HISS": 6.47, "r²SCAN": 4.2}, "direct_multiphonon_cross_section_at_300_K_cm²": {"HSE06": 2.2e-18, "DD-r²SCAN": 4.6e-17, "HISS": 1.9e-17, "r²SCAN": 2.7e-21}, "its_range_among_the_hybrids_in_decades": 1.3, "in_HSE06": {"coupling_eV_per_u½Å": 0.0047, "coupling_taken_at": "Ba_Hf–F_O(+1)", "Sommerfeld_factor_at_300_K": 1.0, "coefficient_at_300_K_cm³_per_s": 1.4e-11, "cross_section_cm²": {"150 K": 9.9e-20, "450 K": 9.3e-18}, "its_activation_energy_near_300_K_eV": 0.11}}, "agreement_between_methods": {"the_level_lies": {"in the gap's lower half": "HSE06, DD-r²SCAN, HISS and r²SCAN"}, "the_lower_barrier_on_the_curves_is": {"the electron's": "HSE06, DD-r²SCAN and r²SCAN"}, "the_electron's_capture_is": {"inverted": "HSE06, DD-r²SCAN, HISS and r²SCAN"}, "the_hole's_capture_is": {"not inverted": "HSE06, DD-r²SCAN, HISS and r²SCAN"}, "range_of_λ_among_the_hybrids_as_percent_of_its_mean": 15}, "atoms_in_HSE06": {"orbital_that_takes_the_carrier": "By Löwdin's projections at x = 0.5 and one k-point, which can make like atoms differ, it has 44% on O2 (mostly p) and 40% on O1 (mostly p), and 1% on the half of the atoms that is furthest from the defect.", "bonds_and_near_distances_that_change_most_Å_from_+1_to_0": ["O1–O2 1.444 → 2.043", "O1–Ba1 2.680 → 2.419", "O9–Ba1 3.014 → 3.265", "O11–Ba1 2.812 → 2.661", "Ba1–O10 3.326 → 3.475", "Hf5–O2 2.269 → 2.129"], "columns": "atom | place at x = 0, in Å from the defect's middle | move to x = 1, in Å | moments at x = 0 and 1, in μB | Bader charges likewise", "nearest_atoms": ["Ba1 | -1.10 -0.12 -0.15 | -0.18 0.09 0.02 | 0.00 0.04 | 1.60 1.59", "O1 | 1.27 -1.12 0.62 | -0.34 0.24 -0.23 | 0.00 0.42 | -0.77 -1.10", "F1 | -0.36 2.08 -0.70 | 0.02 0.00 -0.02 | 0.00 0.00 | -0.81 -0.81", "O2 | 2.55 -1.14 1.27 | 0.16 -0.06 0.05 | 0.00 0.47 | -0.73 -1.08", "Hf1 | 1.50 2.95 -0.46 | 0.01 0.00 0.00 | 0.00 0.00 | 2.77 2.77", "Hf2 | 1.40 -2.67 -0.76 | 0.01 0.13 0.13 | 0.00 0.00 | 2.73 2.75", "Hf3 | 0.92 -0.07 2.44 | 0.06 -0.07 -0.11 | 0.00 0.00 | 2.72 2.74", "Hf4 | -1.13 2.47 -2.73 | 0.00 0.00 -0.01 | 0.00 0.00 | 2.78 2.78", "O3 | -2.39 -1.43 -1.65 | -0.01 -0.02 -0.03 | 0.00 0.00 | -1.38 -1.39", "O4 | 0.66 3.49 -2.36 | 0.00 0.00 -0.01 | 0.00 0.00 | -1.36 -1.36", "O5 | -2.74 -1.47 1.20 | -0.05 -0.02 0.02 | 0.00 0.00 | -1.39 -1.39", "O6 | -0.71 0.92 2.11 | 0.04 0.00 -0.01 | 0.00 0.00 | -1.34 -1.34", "O7 | 0.23 4.37 0.24 | 0.01 0.00 0.00 | 0.00 0.00 | -1.35 -1.35", "O8 | -2.63 1.35 -1.78 | -0.04 0.03 -0.03 | 0.00 0.00 | -1.39 -1.39", "O9 | 0.48 -1.58 -2.26 | 0.05 -0.06 -0.06 | 0.00 0.00 | -1.39 -1.38", "O10 | -0.46 -3.34 -0.72 | 0.04 -0.01 -0.01 | 0.00 0.00 | -1.37 -1.37", "O11 | -3.14 1.40 1.03 | -0.03 0.01 0.01 | 0.00 0.00 | -1.39 -1.40", "Hf5 | 3.17 -2.85 2.62 | 0.01 0.03 -0.01 | 0.00 0.01 | 2.76 2.76"]}, "curves_in_HSE06": {"columns": "x | Q in u½Å | the cell's energy in eV above its own minimum, of Ba_Hf–F_O(+1) | of Ba_Hf–F_O(0). Brackets mark a point that the curve leaves out, as one charge's electrons are changing their state there or before it, and a dash one that wasn't obtained.", "points": ["-0.54 | -2.63 | 2.648 | –", "-0.42 | -2.05 | 1.441 | –", "-0.30 | -1.44 | 0.630 | –", "-0.19 | -0.93 | 0.235 | (4.457)", "0.00 | 0.00 | 0.000 | 3.754", "0.25 | 1.22 | 0.274 | 1.979", "0.50 | 2.44 | 0.865 | 0.775", "0.75 | 3.66 | 1.479 | 0.171", "1.00 | 4.88 | 1.919 | 0.000", "1.22 | 5.95 | (2.175) | 0.107", "1.53 | 7.47 | (2.507) | 0.547", "1.89 | 9.24 | (3.110) | 1.334", "2.33 | 11.34 | – | 2.753"]}, "host_crystal": {"primitive_cell_Å": ["5.1136 0.0000 -0.0068", "0.0000 5.1816 0.0000", "-0.8647 0.0000 5.2237"], "supercell_matrix": [[-1, 2, -1], [1, 2, 1], [2, -1, -1]], "nearest_image_Å": 12.4, "means_over_directions_in_r²SCAN": {"optical_permittivity": 4.55, "static_permittivity": 17.6, "mean_longitudinal_optical_phonon_meV": 83}, "masses_of_one_band_and_valley_in_HSE06": {"electron": {"density_of_states": 1.6, "harmonic_mean": 1.3}, "hole": {"density_of_states": 3.1, "harmonic_mean": 2.7}}}, "notes_on_the_results": {"notes_with_values_in_HSE06_unless_they_name_another_method": ["At the other charge's structure Ba_Hf–F_O(+1) has a lower electronic state than the one whose values are given: by 0.49 eV in HSE06 (net spin 0 μB), 0.59 eV in DD-r²SCAN (net spin 0 μB), 0.60 eV in HISS (net spin 0 μB) and 0.35 eV in r²SCAN (net spin 2 μB).", "Ba_Hf–F_O(0) is never the lowest charge (a negative U), by at least 0.04 eV: +1 and -1 are equal at 1.40 eV from the valence band's edge.", "In HISS the carrier changes its orbital on the defect between the minima. The curves keep to one orbital, so barriers beyond that change are less sure.", "In r²SCAN the relaxation energy of Ba_Hf–F_O(+1) is from a calculated point that the curves leave out, where the carrier has partly spread. The extended curve passes above it, at 1.47 eV, since the spreading lowers that point and the extension can overshoot."]}, "run_times": ["HSE06 relaxation and search for lower electronic states in our DFT code, 3 runs (144 atoms): 34 to 36 s each on one H100.", "HSE06 in our DFT code: both charges' relaxations, the points of both curves, and the searches for lower electronic states (144 atoms): 256 s on one H100.", "HSE06 relaxation of the perfect supercell, and band edges in the primitive cell, in our DFT code (144 atoms): 19 s on one H200.", "HSE06 electron–phonon couplings with the band edges in our DFT code (144 atoms): 66 s on one H100.", "DD-r²SCAN in our DFT code: both charges' relaxations, the points of both curves, and the searches for lower electronic states (144 atoms): 382 s on one H100.", "DD-r²SCAN relaxation of the perfect supercell, and band edges in the primitive cell, in our DFT code (144 atoms): 26 s on one H200.", "HISS in our DFT code: both charges' relaxations, the points of both curves, and the searches for lower electronic states (144 atoms): 399 s on one H100.", "HISS relaxation of the perfect supercell, and band edges in the primitive cell, in our DFT code (144 atoms): 49 s on one H200.", "r²SCAN in our DFT code: both charges' relaxations, the points of both curves, and the searches for lower electronic states (144 atoms): 1,501 s on 32 vCPUs (AMD EPYC 9755).", "r²SCAN relaxation of the perfect supercell, and band edges in the primitive cell, in our DFT code (144 atoms): 21 s on 32 vCPUs (AMD EPYC)."]}